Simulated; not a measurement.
{"formula": "GeV3O9", "space_group": "Cc", "property": "barrier to an ion's migration", "of": {"ion": "O", "charge": -2, "mechanism": "interstitial", "path": "the easiest"}, "method": {"name": "a search for hops in the learned potential PET-OMat, which gave no path to be calculated in r²SCAN+U (U = 1 eV on V)", "program": "UPET 0.3.1 and ASE 3.30", "known_error": "For insulators' own interstitials we have compared only four barriers with measurements, and plain r²SCAN was 0.2 to 0.4 eV too low for F in three fluorites, and 0.06 for Ag in AgBr; none of those tests was on a magnet."}, "notes": ["Within one search, any second potential only recalculates the energies, with no atom moved, and its figures aren't given here.", "The remaining notes are on the crystal's structure and ground state.", "r²SCAN+U can choose the wrong magnetic order, or give one to a crystal that really has none.", "A U can give moments to a compound with one d electron that really has none, as it does the metal SrVO₃, and VO₂, whose ions really pair."], "caution": "Some of these results are doubtful; see the notes after them.", "structure": {"cell": {"a": 13.851, "b": 6.866, "c": 9.884, "beta": 126.35}, "sites": [["Ge", "4a", 0, 0.2456, 0], ["V", "4a", 0.1199, 0.4023, 0.8116], ["V", "4a", 0.2525, 0.0196, 0.7529], ["V", "4a", 0.3738, 0.3994, 0.6811], ["O", "4a", 0.0108, 0.3586, 0.8379], ["O", "4a", 0.0848, 0.4554, 0.1475], ["O", "4a", 0.144, 0.1157, 0.0877], ["O", "4a", 0.188, 0.1707, 0.8139], ["O", "4a", 0.2508, 0.499, 0.504], ["O", "4a", 0.3257, 0.1645, 0.6955], ["O", "4a", 0.3542, 0.1287, 0.4131], ["O", "4a", 0.4156, 0.4678, 0.3511], ["O", "4a", 0.4866, 0.3719, 0.661]], "relaxed_in": "r²SCAN+U (U = 1 eV on V)", "starting_structure": "a calculated one from the Alexandria database"}, "values": {"barrier_eV": null}, "ground_state": {"method": "r²SCAN+U", "program": "dft", "energy_above_hull_meV_per_atom": 56, "magnetic_order": "ferromagnetic", "kind_of_order_is_decided_in_this_method": false}, "notes_on_the_results": {"notes": ["No barrier is given, since the perfect crystal is unstable in the learned potential PET-OMat: relaxed from small random shifts, its atoms end up to 0.7 Å from their sites, and its energy falls by 2 meV per atom, which is too far for the search to follow hops between those sites. That rests on structures that the potential relaxed and DFT didn't.", "The remaining notes are on the crystal's structure and ground state.", "The magnetic order is undecided, since the lowest states are too close to rank with confidence."]}, "run_times": {"this_property": ["The learned potential PET-OMat, relaxations and nudged elastic bands for an interstitial's hops, unfinished (79 atoms): 31 s on 16 vCPUs (AMD EPYC)."]}}